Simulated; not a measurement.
{"formula": "SrCa6Mg5", "space_group": "Cmmm", "property": "optical response and colour of a metal", "method": {"name": "r²SCAN", "program": "dft", "known_error": "In our tests on 21 metals, its reflectance near 633 nm missed the measured one by 4 percentage points in the median, but by 19 to 28 in copper, TiN and AuAl₂, and in an earlier test by 38 in VN."}, "notes": ["The spectrum is that of independent particles, without local fields or spin–orbit coupling. The free electrons' damping isn't calculated, but taken as 0.1 eV. The transitions between bands are smeared by 0.1 eV, and their lifetimes, which would smooth peaks and dips, are left out.", "A reflectance is a flat surface's at normal incidence, and the colour is that of its mirror reflection in daylight. They and ε are means over polarisations. The film is free-standing and has that mean ε, and the sunlight is AM1.5G. The sphere is far smaller than the wavelength, and a value for a range is a mean over photon energy.", "The lowest plasmon is taken as the first energy at which ε₁ rises through zero with an ε₂ under 2, or under 5 if that zero is sharp. The strongest peak of energy loss can lie far higher. Over 8 eV ε₁ often grazes zero, so the plasmon can be many eV wide, and another zero could have counted. Its energy hasn't been tested against measurement."], "structure": {"cell": {"a": 5.681, "b": 16.933, "c": 8.453}, "sites": [["Sr", "2a", 0, 0, 0], ["Ca", "4l", 0, 0.5, 0.275], ["Ca", "8n", 0, 0.1742, 0.2658], ["Mg", "2d", 0, 0, 0.5], ["Mg", "4i", 0, 0.3364, 0], ["Mg", "4j", 0, 0.3361, 0.5]], "relaxed_in": "r²SCAN", "starting_structure": "a calculated one from the Alexandria database"}, "values": {"unscreened_plasma_energy_of_free_electrons_eV": 3.26, "least_unscreened_plasma_energy_over_polarisations_eV": 2.96, "polarisation_of_plasmon_and_onset": "along c", "lowest_plasmon_eV": 9.24, "interband_onset_eV": null, "reflectance_percent": {"450 nm": 60, "550 nm": 64, "633 nm": 69, "650 nm": 70}, "permittivity_at_633_nm": {"ε1": -8.2, "ε2": 6.5}, "interband_ε2": {"0.5 eV": 92, "0.75 eV": 42, "1 eV": 25, "1.25 eV": 14, "1.5 eV": 8.3, "2 eV": 6.3, "3 eV": 4.0, "5 eV": 2.8}, "plasmonic_quality_−ε1/ε2_at_633_nm": 1.3, "colour_CIELAB": {"L*": 84, "a*": 1, "b*": 4, "C*": 4}, "sunlight_absorbed_by_an_opaque_piece_percent": 27, "daylight_through_a_10_nm_film_percent": 49, "width_of_hyperbolic_range_eV": 0.0, "absorption_of_a_small_sphere_in_water_um2_per_um3": {"400 to 700 nm": 44, "700 to 1350 nm": 4.9}, "mean_interband_ε2_from_800_to_2500_nm": 30}, "ground_state": {"method": "r²SCAN", "program": "dft", "energy_above_hull_meV_per_atom": 56, "magnetic_order": "none"}, "notes_on_the_results": {"notes": ["The free electrons' plasma energy is 3.26 eV (3.1 along a, 3.0 along b and 3.7 along c). The plasmon is given for light polarised along c, where the crystal conducts best. With the transitions between bands, the lowest plasmon lies at 9.24 eV, where that polarisation's ε₁ rises through zero and ε₂, with the free electrons' part, is 0.15.", "Up to 8 eV, the mean ε₂ of the transitions between bands has a local peak of 2.9 at 5.1 eV. For light polarised along c, the ε₂ of the transitions between bands is already over 1 at 0.3 eV, the lowest energy that is looked at, so no onset is given. A clear window, in which it stays under 1 just above the plasmon, is looked for only where the plasmon lies under 5 eV.", "At 633 nm, depending on the polarisation, it reflects 65% along a, 72% along b and 69% along c, a contrast of 7 points.", "Between 0.5 and 5 eV, a small sphere of it in water absorbs with its most prominent peak at 3.72 eV, where its cross-section for each volume is 138 μm² per μm³ and ε is −2.7 + 2.5i for the polarisation that absorbs most. The sphere's plasmon needs ε₁ near −3.5 and a small ε₂."]}, "run_times": {"this_property": ["r²SCAN single point with independent-particle optics (12 atoms, 144 k-points, 205 bands, k·p interpolation between the k-points): 2.0 min on 4 vCPUs (AMD EPYC)."]}}